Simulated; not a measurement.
{"formula": "Pd6AuIn5", "space_group": "Immm", "property": "optical response and colour of a metal", "method": {"name": "r²SCAN", "program": "dft", "known_error": "In our tests on 21 metals, its reflectance near 633 nm missed the measured one by 4 percentage points in the median, but by 19 to 28 in copper, TiN and AuAl₂, and in an earlier test by 38 in VN."}, "notes": ["The spectrum is that of independent particles, without local fields or spin–orbit coupling. The free electrons' damping isn't calculated, but taken as 0.1 eV. The transitions between bands are smeared by 0.1 eV, and their lifetimes, which would smooth peaks and dips, are left out.", "A reflectance is a flat surface's at normal incidence, and the colour is that of its mirror reflection in daylight. They and ε are means over polarisations. The film is free-standing and has that mean ε, and the sunlight is AM1.5G. The sphere is far smaller than the wavelength, and a value for a range is a mean over photon energy. The dip is the lowest clear local minimum from 390 to 750 nm, and its place is only rough.", "The lowest plasmon is taken as the first energy at which ε₁ rises through zero with an ε₂ under 2, or under 5 if that zero is sharp. The strongest peak of energy loss can lie far higher. Over 8 eV ε₁ often grazes zero, so the plasmon can be many eV wide, and another zero could have counted. Its energy hasn't been tested against measurement."], "values": {"unscreened_plasma_energy_of_free_electrons_eV": 7.09, "least_unscreened_plasma_energy_over_polarisations_eV": 6.9, "polarisation_of_plasmon_and_onset": "none, as they are those of the mean ε", "lowest_plasmon_eV": 11.32, "interband_onset_eV": null, "reflectance_percent": {"450 nm": 38, "550 nm": 39, "633 nm": 65, "650 nm": 71}, "permittivity_at_633_nm": {"ε1": -5.3, "ε2": 4.0}, "dip_in_reflectance": {"wavelength_nm": 510, "reflectance_percent": 35}, "interband_ε2": {"0.5 eV": 40, "0.75 eV": 11, "1 eV": 4.9, "1.25 eV": 2.8, "1.5 eV": 1.8, "2 eV": 3.7, "3 eV": 8.7, "5 eV": 6.8}, "plasmonic_quality_−ε1/ε2_at_633_nm": 1.3, "colour_CIELAB": {"L*": 72, "a*": 17, "b*": 6, "C*": 18}, "sunlight_absorbed_by_an_opaque_piece_percent": 28, "daylight_through_a_10_nm_film_percent": 56, "width_of_hyperbolic_range_eV": 0.0, "absorption_of_a_small_sphere_in_water_um2_per_um3": {"400 to 700 nm": 32, "700 to 1350 nm": 2.1}, "mean_interband_ε2_from_800_to_2500_nm": 8.6}, "structure": {"cell": {"a": 4.523, "b": 6.709, "c": 13.595}, "sites": [["Pd", "4g", 0, 0.2666, 0], ["Pd", "8l", 0, 0.2414, 0.328], ["Au", "2b", 0, 0.5, 0.5], ["In", "2c", 0.5, 0.5, 0], ["In", "4i", 0, 0, 0.1555], ["In", "4j", 0.5, 0, 0.3306]], "relaxed_in": "r²SCAN", "starting_structure": "a calculated one from the Alexandria database"}, "ground_state": {"method": "r²SCAN", "program": "dft", "energy_above_hull_meV_per_atom": 8, "magnetic_order": "none"}, "notes_on_the_results": {"notes": ["The free electrons' plasma energy is 7.09 eV (7.0 along a, 7.3 along b and 6.9 along c). The mean ε₁ first rises through zero at 2.39 eV, but with an ε₂ of 6.5 that is too damped to count as a plasmon. The lowest zero that is sharp, or has little loss, is the plasmon at 11.32 eV.", "Up to 8 eV, the mean ε₂ of the transitions between bands has a local peak of 8.9 at 2.9 eV. It is already over 1 at 0.3 eV, the lowest energy that is looked at, so no onset is given. A clear window, in which it stays under 1 just above the plasmon, is looked for only where the plasmon lies under 5 eV.", "At 633 nm, depending on the polarisation, it reflects 66% along a, 65% along b and 63% along c, a contrast of 3 points.", "Between 0.5 and 5 eV, a small sphere of it in water absorbs with its most prominent peak at 2.03 eV, where its cross-section for each volume is 48 μm² per μm³ and ε is −4.1 + 4.0i. The sphere's plasmon needs ε₁ near −3.5 and a small ε₂.", "From 2.75 eV to 3.83 eV, ε₁ is negative for one polarisation and positive for another, and that is the widest of several such stretches. But to count as hyperbolic it has to be larger in size than ε₂ in both, and no such range is 0.05 eV wide. Within that stretch it comes nearest at 2.95 eV, where ε is 0.99 + 9.1i along a, −1.0 + 9.3i along b and 0.50 + 8.7i along c."]}, "run_times": {"this_property": ["r²SCAN single point with independent-particle optics (12 atoms, 320 k-points, 160-point k-mesh for the optics, 191 bands, k·p interpolation between the k-points): 3.0 min on 4 vCPUs (AMD EPYC)."]}}